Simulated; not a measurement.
{"subject": "Diffusion of Ti along the coincidence interface of Rh(111) with Al-terminated α-Al2O3(0001)", "series": ["Solutes and the host's own atoms diffusing along the coincidence interface of Rh(111) with Al-terminated α-Al2O3(0001), in which the moving element changes", "Diffusion of Ti along interfaces of Rh (fcc), in which the liner or cap changes"], "method": "Plane-wave PAW r²SCAN, at a cutoff of 540 eV, with no spin–orbit coupling, zero-point energy, tunnelling or entropy. The periodic cell has 164 sites and one defect, 9.3 Å from its images. Its size is fixed, as are the atoms at its second interface, 15.2 Å away through the Rh and 9.7 Å on the other side. The perfect crystal's cell has 108 sites, and meshes that are about as dense. A learned potential proposed the defect's forms and the hops between them, some of several atoms at once, from 4.5 Å into the Rh, where heights are negative, to 1.0 Å beyond the interface. The guest wasn't tried on the sites of the Al2O3 or inside that, where it may lie lower. An optimiser of ours then relaxed on r²SCAN's forces the forms that might be lowest, and the forms and saddles of the lowest routes, aiming at 0.03 eV/Å, on 6 k-points and with a Gaussian smearing of 0.25 eV. Those runs had no spin. It passed by those of the host's hops that the potential, corrected by the case's DFT results, put about 0.3 eV or more under their route's top. Hops in which atoms pass from site to site in a ring round the cell were left out. Each relaxed hop was traced from end to end, in steps that move no atom by more than about 1 Å, so a short one may have no points but its ends and its top. No frequencies were calculated. Each energy is a single point on 33 k-points, with a search for lower electronic states, extrapolated from a smearing of 0.15 eV. There the program solves a few k-points and interpolates to the rest, and the search's trials take a coarser mesh. The other methods are such single points on r²SCAN's deciding structures, on 33 k-points, scaled to their own volume of Rh: PBEsol (510 eV, lengths × 0.9943) and RPBE (510 eV, lengths × 1.0142). Lengths, charges and moments are r²SCAN's. A route is a chain of hops that carries Ti on without end, at least partly along the named direction, and its migration barrier is its highest point over that defect's lowest form. A guest and its vacancy or extra atom travel together, within about half the cell's width, so routes on which they part are left out. Each activation energy counts from the lowest state in its own cell, so where the interface binds the mover it can have a higher one than the crystal and still carry more. An activation energy adds the cost of forming that defect from the lowest state of Ti in the same cell, with the host's atoms taken from or given to the perfect crystal.", "known_errors": "In random cases without a gap, a second search, twice as hard and on another potential, changed the easiest direction's value by 0.03 eV on average (2% of the mean value), and by over 0.1 eV in 4 of 32, and the other direction's by 0.02 eV on average (1% of the mean value), and by over 0.1 eV in 3 of 32. In tests, mostly of metals' grain boundaries, a new search in a cell of about twice the area changed the easiest direction's value by 0.15 eV on average (8% of the mean value), and by over 0.1 eV in 7 of 12, and the other direction's by 0.13 eV on average (6% of the mean value), and by over 0.1 eV in 3 of 11. One ordered boundary or interface at 0 K isn't a real one, which is more disordered and has many routes.", "lab_check": "This sort missed its lab check, of activation energies along wires' interfaces. Differences between liners or caps were off by 0.39 eV, or 128% of their measured size. Real liners and caps are often amorphous, and ours are crystals.", "clean_interface": {"method": "r²SCAN", "surface_cells_of_wire_and_partner": [3, 1], "angle_between_their_shortest_lattice_vectors_deg": 30.0, "wire_strain_percent": 0, "partner_principal_strains_percent": [-2.2, -2.2], "wire_thickness_A": 15.2, "partner_thickness_A": 9.7, "wire_atoms_in_a_full_layer": 12, "wire_atoms_added_at_the_interface": 0, "wires_outer_layers": [{"atoms": 12, "spacing_from_the_partners_first_layer_A": 1.94}], "pairs_across_the_interface": {"Rh-Al": {"shortest_A": 2.54, "within_3.16_A": {"pairs_per_nm2": 16.0, "mean_A": 2.54}}, "Rh-O": {"shortest_A": 2.33, "within_2.5_A": {"pairs_per_nm2": 16.0, "mean_A": 2.33}}}, "work_of_separation_J_m2": 1.43, "work_of_parting_one_layer_within_the_wire_J_m2": 4.7, "found_by": "learned potentials' searches over translations and the number of the wire's atoms, with the lowest forms relaxed in r²SCAN. The orientation and termination were chosen, and the interface was kept sharp.", "works_between_the_materials": "They're of this form in a slab with the oxide's far face bare, since a second interface raises them."}, "in_the_perfect_crystal": [{"defect": "Ti on a site", "searched": {"PET-MAD": {"starts": 5, "forms": 1}, "r²SCAN": {"forms": 1}}, "forms": [{"form": "A", "Ti": {"neighbours_A": {"Rh": [2.67, 2.67, 2.67, 2.67, 2.67, 2.67, 2.67, 2.68, 2.68, 2.68, 2.68, 2.68]}, "next_atom_beyond_those_A": 3.79, "Voronoi_volume_A3": 13.5, "from_the_nearest_Rh_site_A": 0.0, "Bader_charge_e": 1.56}, "over_the_lowest_form_eV": {"r²SCAN": 0.0}}], "lowest_form_over_the_lowest_state_of_Ti_here_eV": {"r²SCAN": 0.0, "PBEsol": 0.0, "RPBE": 0.0}}, {"defect": "Ti in place of Rh, with one Rh vacancy", "searched": {"PET-MAD": {"starts": 20, "forms": 6, "paths": 15}, "r²SCAN": {"forms": 5, "paths": 3, "further_tops_looked_at": 3}}, "forms": [{"form": "A", "Ti": {"neighbours_A": {"Rh": [2.65, 2.65, 2.65, 2.65, 2.68, 2.68, 2.68, 2.69, 2.7, 2.7, 2.7, 2.74]}, "next_atom_beyond_those_A": 3.75, "Voronoi_volume_A3": 13.6, "from_the_nearest_Rh_site_A": 0.05, "Bader_charge_e": 1.56}, "emptiest_Rh_site_before_it_was_emptied": {"neighbours_A": {"Rh": [2.69, 2.69, 2.69, 2.69, 2.69, 2.69, 2.69, 2.69, 2.69, 2.69, 2.69, 2.69]}, "next_atom_beyond_those_A": 3.8, "Voronoi_volume_A3": 13.7}, "nearest_atom_to_that_site_now_A": 2.64, "Ti_to_that_A": 5.32, "over_the_lowest_form_eV": {"r²SCAN": 0.0}}, {"form": "B", "Ti": {"neighbours_A": {"Rh": [2.67, 2.68, 2.68, 2.68, 2.68, 2.68, 2.68, 2.68, 2.68, 2.68, 2.68, 2.68]}, "next_atom_beyond_those_A": 3.79, "Voronoi_volume_A3": 13.6, "from_the_nearest_Rh_site_A": 0.0, "Bader_charge_e": 1.56}, "emptiest_Rh_site_before_it_was_emptied": {"neighbours_A": {"Rh": [2.69, 2.69, 2.69, 2.69, 2.69, 2.69, 2.69, 2.69, 2.69, 2.69, 2.69, 2.69]}, "next_atom_beyond_those_A": 3.8, "Voronoi_volume_A3": 13.7}, "nearest_atom_to_that_site_now_A": 2.63, "Ti_to_that_A": 7.11, "over_the_lowest_form_eV": {"r²SCAN": 0.05}}, {"form": "C", "Ti": {"neighbours_A": {"Rh": [2.61, 2.62, 2.62, 2.62, 2.67, 2.67, 2.72, 2.72, 2.72, 2.72, 2.76]}, "next_atom_beyond_those_A": 3.69, "Voronoi_volume_A3": 14.6, "from_the_nearest_Rh_site_A": 0.1, "Bader_charge_e": 1.55}, "emptiest_Rh_site_before_it_was_emptied": {"neighbours_A": {"Rh": [2.69, 2.69, 2.69, 2.69, 2.69, 2.69, 2.69, 2.69, 2.69, 2.69, 2.69, 2.69]}, "next_atom_beyond_those_A": 3.8, "Voronoi_volume_A3": 13.7}, "nearest_atom_to_that_site_now_A": 2.59, "Ti_to_that_A": 2.59, "over_the_lowest_form_eV": {"r²SCAN": 0.17}}], "lowest_form_over_the_lowest_state_of_Ti_here_eV": {"r²SCAN": 1.72, "PBEsol": 1.97, "RPBE": 1.62}, "main_hops": [{"hop": 1, "between_forms": ["C", "C"], "atoms_that_move_A": [["Ti", 2.49]], "Ti_at_the_top": {"neighbours_A": {"Rh": [2.4, 2.41, 2.41, 2.41]}, "next_atom_beyond_those_A": 2.93, "Voronoi_volume_A3": 16.9, "Bader_charge_e": 1.55}, "top_over_its_two_ends_eV": {"r²SCAN": [1.1, 1.1]}, "top_over_the_lowest_form_eV": {"r²SCAN": 1.27}}, {"hop": 2, "between_forms": ["C", "C"], "atoms_that_move_A": [["Rh", 2.62]], "Rh_at_the_top": {"neighbours_A": {"Ti": [2.34], "Rh": [2.47, 2.49, 2.57, 2.81, 2.82, 3.02, 3.02]}, "next_atom_beyond_those_A": 3.42, "Voronoi_volume_A3": 17.2, "Bader_charge_e": -0.13}, "top_over_its_two_ends_eV": {"r²SCAN": [1.83, 1.83]}, "top_over_the_lowest_form_eV": {"r²SCAN": 2.0}}], "lowest_route_in_any_direction": {"hops_in_a_repeat": 4, "repeat_A": 2.69, "highest_hop": 2, "migration_barrier_eV": {"r²SCAN": 2.0, "PBEsol": 2.11, "RPBE": 1.84}}}, {"defect": "Ti as an interstitial, or on a site beside an interstitial Rh atom", "not_calculated": "The learned potential put this defect's forms, and any routes that it found, over 1 eV above another's."}], "at_the_interface": [{"defect": "Ti on a site", "searched": {"PET-MAD": {"starts": 20, "forms": 5}, "r²SCAN": {"forms": 1}}, "forms": [{"form": "A", "Ti": {"height_A": -0.75, "neighbours_A": {"O": [2.01]}, "next_atom_beyond_those_A": 2.6, "Voronoi_volume_A3": 13.5, "from_the_nearest_Rh_site_A": 0.23, "Bader_charge_e": 1.65, "moment_muB": -0.0}, "host_atoms_well_off_their_sites": 1, "over_the_lowest_form_eV": {"r²SCAN": 0.0}}]}, {"defect": "Ti in place of Rh, with one Rh vacancy", "searched": {"PET-MAD": {"starts": 82, "forms": 70, "paths": 259}, "r²SCAN": {"forms": 12, "paths": 9, "further_tops_looked_at": 5}}, "forms": [{"form": "A", "Ti": {"height_A": -0.78, "neighbours_A": {"O": [2.02]}, "next_atom_beyond_those_A": 2.58, "Voronoi_volume_A3": 13.5, "from_the_nearest_Rh_site_A": 0.21, "Bader_charge_e": 1.66, "moment_muB": -0.0}, "emptiest_Rh_site_before_it_was_emptied": {"height_A": -0.97, "neighbours_A": {"O": [2.33], "Al": [2.54], "Rh": [2.61, 2.61, 2.62, 2.62, 2.66, 2.67, 2.71, 2.84, 2.84]}, "next_atom_beyond_those_A": 3.47, "Voronoi_volume_A3": 13.5}, "nearest_atom_to_that_site_now_A": 2.31, "Ti_to_that_A": 5.24, "host_atoms_well_off_their_sites": 1, "over_the_lowest_form_eV": {"r²SCAN": 0.0}}, {"form": "B", "Ti": {"height_A": -0.75, "neighbours_A": {"O": [2.01]}, "next_atom_beyond_those_A": 2.54, "Voronoi_volume_A3": 14.5, "from_the_nearest_Rh_site_A": 0.26, "Bader_charge_e": 1.65, "moment_muB": -0.0}, "emptiest_Rh_site_before_it_was_emptied": {"height_A": -0.97, "neighbours_A": {"O": [2.33], "Al": [2.54], "Rh": [2.61, 2.61, 2.62, 2.62, 2.66, 2.67, 2.71, 2.84, 2.84]}, "next_atom_beyond_those_A": 3.47, "Voronoi_volume_A3": 13.5}, "nearest_atom_to_that_site_now_A": 2.3, "Ti_to_that_A": 2.5, "host_atoms_well_off_their_sites": 1, "over_the_lowest_form_eV": {"r²SCAN": 0.14}}, {"form": "C", "Ti": {"height_A": -0.76, "neighbours_A": {"O": [2.01]}, "next_atom_beyond_those_A": 2.5, "Voronoi_volume_A3": 14.3, "from_the_nearest_Rh_site_A": 0.23, "Bader_charge_e": 1.64, "moment_muB": -0.0}, "emptiest_Rh_site_before_it_was_emptied": {"height_A": -0.97, "neighbours_A": {"O": [2.33], "Al": [2.54], "Rh": [2.61, 2.61, 2.62, 2.62, 2.66, 2.67, 2.71, 2.84, 2.84]}, "next_atom_beyond_those_A": 3.47, "Voronoi_volume_A3": 13.5}, "nearest_atom_to_that_site_now_A": 2.38, "Ti_to_that_A": 2.75, "host_atoms_well_off_their_sites": 1, "over_the_lowest_form_eV": {"r²SCAN": 0.76}}, {"form": "D", "Ti": {"height_A": -0.92, "neighbours_A": {"O": [2.12], "Rh": [2.5, 2.57, 2.57, 2.64, 2.66, 2.77, 2.89, 2.95], "Al": [2.74]}, "next_atom_beyond_those_A": 3.33, "Voronoi_volume_A3": 14.5, "from_the_nearest_Rh_site_A": 0.19, "Bader_charge_e": 1.59, "moment_muB": -0.01}, "emptiest_Rh_site_before_it_was_emptied": {"height_A": -0.97, "neighbours_A": {"O": [2.33], "Al": [2.54], "Rh": [2.61, 2.61, 2.62, 2.62, 2.66, 2.67, 2.71, 2.84, 2.84]}, "next_atom_beyond_those_A": 3.47, "Voronoi_volume_A3": 13.5}, "nearest_atom_to_that_site_now_A": 2.39, "Ti_to_that_A": 2.45, "over_the_lowest_form_eV": {"r²SCAN": 0.95}}, {"form": "E", "Ti": {"height_A": -0.9, "neighbours_A": {"O": [2.11], "Rh": [2.48, 2.59, 2.61, 2.67, 2.69, 2.74, 2.77, 2.89], "Al": [2.73]}, "next_atom_beyond_those_A": 3.37, "Voronoi_volume_A3": 14.2, "from_the_nearest_Rh_site_A": 0.15, "Bader_charge_e": 1.59, "moment_muB": -0.0}, "emptiest_Rh_site_before_it_was_emptied": {"height_A": -0.97, "neighbours_A": {"O": [2.33], "Al": [2.54], "Rh": [2.61, 2.61, 2.62, 2.62, 2.66, 2.67, 2.71, 2.84, 2.84]}, "next_atom_beyond_those_A": 3.47, "Voronoi_volume_A3": 13.5}, "nearest_atom_to_that_site_now_A": 2.36, "Ti_to_that_A": 2.53, "over_the_lowest_form_eV": {"r²SCAN": 0.98}}], "main_hops": [{"hop": 1, "between_forms": ["one that isn't listed", "one that isn't listed"], "atoms_that_move_A": [["Rh", 2.47]], "Rh_at_the_top": {"height_A": -0.93, "neighbours_A": {"Ti": [2.2], "Rh": [2.43, 2.64], "O": [2.71, 2.71], "Al": [2.74]}, "next_atom_beyond_those_A": 3.05, "Voronoi_volume_A3": 16.6, "Bader_charge_e": -0.17, "moment_muB": 0.03}, "top_over_the_lowest_form_eV": {"r²SCAN": 1.58}}, {"hop": 2, "between_forms": ["one that isn't listed", "one that isn't listed"], "atoms_that_move_A": [["Rh", 2.4]], "Rh_at_the_top": {"height_A": -0.84, "neighbours_A": {"Ti": [2.18], "O": [2.51, 2.63], "Rh": [2.62, 2.65, 2.83, 2.85]}, "next_atom_beyond_those_A": 3.03, "Voronoi_volume_A3": 16.5, "Bader_charge_e": -0.01, "moment_muB": 0.31}, "top_over_the_lowest_form_eV": {"r²SCAN": 1.61}}, {"hop": 3, "between_forms": ["E", "D"], "atoms_that_move_A": [["Ti", 2.37]], "Ti_at_the_top": {"height_A": -0.59, "neighbours_A": {"O": [2.06, 2.37], "Rh": [2.3, 2.43, 2.65], "Al": [2.66]}, "next_atom_beyond_those_A": 2.99, "Voronoi_volume_A3": 14.9, "Bader_charge_e": 1.65, "moment_muB": -0.0}, "top_over_its_two_ends_eV": {"r²SCAN": [0.64, 0.67]}, "top_over_the_lowest_form_eV": {"r²SCAN": 1.62}}, {"hop": 4, "between_forms": ["C", "B"], "atoms_that_move_A": [["Rh", 2.4]], "Rh_at_the_top": {"height_A": -0.88, "neighbours_A": {"Ti": [2.18], "O": [2.57, 2.7], "Rh": [2.58, 2.64, 2.83, 2.83]}, "next_atom_beyond_those_A": 3.04, "Voronoi_volume_A3": 16.6, "Bader_charge_e": -0.03, "moment_muB": 0.23}, "top_over_its_two_ends_eV": {"r²SCAN": [0.92, 1.54]}, "top_over_the_lowest_form_eV": {"r²SCAN": 1.68}}], "lowest_route_along_[-101]": {"hops_in_a_repeat": 15, "repeat_A": {"[-101]": 4.03, "[1-21]": 2.33}, "highest_hop": 4, "migration_barrier_eV": {"r²SCAN": 1.68, "PBEsol": 1.8, "RPBE": 1.52}}, "lowest_route_along_[1-21]": {"hops_in_a_repeat": 15, "repeat_A": {"[-101]": 4.03, "[1-21]": 2.33}, "highest_hop": 4, "migration_barrier_eV": {"r²SCAN": 1.68, "PBEsol": 1.8, "RPBE": 1.52}}}, {"defect": "Ti as an interstitial, or on a site beside an interstitial Rh atom", "searched": {"PET-MAD": {"starts": 101, "paths": 55}, "r²SCAN": {"paths": 2}}, "main_hops": [{"hop": 1, "between_forms": ["C", "A"], "atoms_that_move_A": [["Ti", 2.53]], "Ti_at_the_top": {"height_A": 0.19, "neighbours_A": {"O": [1.93, 1.97], "Rh": [2.19, 2.21]}, "next_atom_beyond_those_A": 2.55, "Voronoi_volume_A3": 10.5, "Bader_charge_e": 1.7, "moment_muB": 0.0}}, {"hop": 2, "between_forms": ["D", "C"], "atoms_that_move_A": [["Al", 1.16]], "Al_at_the_top": {"height_A": 1.45, "neighbours_A": {"O": [1.69, 1.7, 1.72]}, "next_atom_beyond_those_A": 2.38, "Voronoi_volume_A3": 9.0, "Bader_charge_e": 2.55, "moment_muB": -0.0}}], "lowest_route_along_[-101]": {"hops_in_a_repeat": 6, "repeat_A": {"[-101]": 4.03, "[1-21]": 2.33}, "highest_hop": 2}, "lowest_route_along_[1-21]": {"hops_in_a_repeat": 6, "repeat_A": {"[-101]": 4.03, "[1-21]": 2.33}, "highest_hop": 2}}], "no_result": "These searches give no activation energy along the interface, since its energies there include the clean cell's own gain.", "run_times": ["search for forms and paths on the learned potential PET-MAD, 18 runs (107 to 165 atoms): 2 to 2,741 s each on 8 vCPUs (AMD EPYC, Intel Xeon).", "search for forms and paths on the learned potential PET-MAD, 2 runs (163 to 165 atoms): 1,036 to 2,091 s each on 16 vCPUs (AMD EPYC, Intel Xeon).", "r²SCAN relaxations of forms, paths and saddles in the DFT code, 29 runs (163 to 165 atoms): 180 to 1,707 s each on 16 vCPUs (AMD EPYC, Intel Xeon).", "r²SCAN single point, with a search for lower electronic states, in the DFT code, in which at least one calculation stopped for want of memory (164 atoms): 4,979 s on 16 vCPUs (Intel Xeon).", "r²SCAN single point, with a search for lower electronic states, in the DFT code, 21 runs (107 to 165 atoms): 42 to 138 s each on one H100.", "PBEsol stresses of the perfect crystal, for its lattice, in the DFT code (1 atoms): 6 s on 16 vCPUs (AMD EPYC).", "PBEsol single point, with a search for lower electronic states, in the DFT code, 10 runs (107 to 165 atoms): 22 to 61 s each on one H100.", "RPBE stresses of the perfect crystal, for its lattice, in the DFT code (1 atoms): 5 s on 16 vCPUs (AMD EPYC).", "RPBE single point, with a search for lower electronic states, in the DFT code, 10 runs (107 to 165 atoms): 24 to 46 s each on one H100.", "r²SCAN single point, with a search for lower electronic states, in the DFT code, 2 runs (108 to 164 atoms): 37 to 96 s each on one H200.", "PBEsol single point, with a search for lower electronic states, in the DFT code (164 atoms): 34 s on one H200.", "RPBE single point, with a search for lower electronic states, in the DFT code (164 atoms): 40 s on one H200.", "r²SCAN relaxations of forms, paths and saddles in the DFT code, 8 runs (107 to 108 atoms): 318 to 674 s each on 8 vCPUs (AMD EPYC, Intel Xeon).", "r²SCAN single point, with a search for lower electronic states, in the DFT code (108 atoms): 528 s on 16 vCPUs (Intel Xeon).", "PBEsol single point, with a search for lower electronic states, in the DFT code (108 atoms): 149 s on 16 vCPUs (Intel Xeon).", "RPBE single point, with a search for lower electronic states, in the DFT code (108 atoms): 284 s on 16 vCPUs (AMD EPYC)."]}